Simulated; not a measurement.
{"formula": "Ag2BiAsS4", "space_group": "Imma", "property": "refractive index and optical absorption", "method": {"name": "r²SCAN by independent particles, moved to HSE06's gap, without excitons, local fields, phonons or spin–orbit coupling", "program": "dft", "known_error": "In our tests on 54 crystals with direct gaps over 1.2 eV, it missed the refractive index measured below the gap by 3% on average, while Abbe numbers were about a quarter too high, and absorption near the edge was often only half the measured."}, "notes": ["If p, d or f levels of Bi form a band edge, spin–orbit coupling mixes them, which can brighten a weak or forbidden transition, though not one that parity forbids.", "The onsets share the error of HSE06's gap. In our tests on 80 compounds of Cu or Ag, HSE06 missed the measured gap by 0.35 eV on average, and was usually too narrow.", "Coordinates of k are in the reciprocal axes of the conventional cell.", "The remaining notes are on the crystal's structure and ground state.", "r²SCAN puts Cu's and Ag's filled d levels too high, so such a compound's gap is typically 0.6 to 1.1 eV too narrow, and can close."], "caution": "Some of these results are doubtful; see the notes after them.", "structure": {"cell": {"a": 7.645, "b": 7.909, "c": 10.963}, "sites": [["Ag", "4a", 0, 0, 0], ["Ag", "4c", 0.25, 0.25, 0.25], ["Bi", "4b", 0, 0, 0.5], ["As", "4d", 0.25, 0.25, 0.75], ["S", "8h", 0, 0.0174, 0.7546], ["S", "8i", 0.2416, 0.25, 0.9922]], "relaxed_in": "r²SCAN", "starting_structure": "a calculated one from the Alexandria database"}, "values": {"refractive_index_at_long_wavelengths": 4.07, "electronic_permittivity": 16.6, "refractive_index_at_589_nm": 5.11, "refractive_index_at_589_nm_by_polarisation": {"along a": 5.24, "along b": 4.85, "along c": 5.23}, "birefringence_at_long_wavelengths": 0.14, "birefringence_at_589_nm": 0.383, "abbe_number": null, "onset_of_direct_absorption_at_1_per_μm_eV": 1.67, "onset_above_band_gap_eV": 1.05, "onset_of_direct_absorption_at_10_per_μm_eV": 1.83, "direct_absorption_at_589_nm_per_μm": 23, "efficiency_of_an_ideal_solar_cell_0.5_μm_thick_by_direct_absorption_percent": 7.2}, "ground_state": {"method": "r²SCAN", "program": "dft", "energy_above_hull_meV_per_atom": 91, "magnetic_order": "none"}, "notes_on_the_results": {"notes": ["Every transition is moved up by 0.42 eV, which makes the least direct gap 1.57 eV, as in HSE06. The band gap in HSE06 is 0.62 eV, and without phonons nothing is absorbed between the two.", "The transition across r²SCAN's least direct gap, at a point near k = (0, 0.65, 0), is weak: its Kane energy 2|p|²/m is 0.17 eV, as a mean over polarisations (0.00 along a, 0.50 along b and 0.00 along c). The first transition at that point whose mean Kane energy is 1 eV or more lies 0.77 eV higher.", "The polarisations' onsets lie close together: their spread, from where one reaches 1 per μm to where all do, is 0.02 eV.", "Up to 9 eV, the mean ε₂, smoothed by 0.1 eV, has a peak of 33 at 3.3 eV.", "Light of 589 nm lies above the direct gap, so the index there is the real part of a complex one, which we haven't tested and which can change fast with the wavelength. The mean index rises by 0.3498 from 656 to 486 nm, for an Abbe number of 11.7, which doesn't count, since the crystal absorbs at or near those wavelengths.", "Sunlight (AM1.5G) offers 61.5 mA/cm² above the band gap of 0.62 eV, of which a film 500 nm thick on a mirror, with no reflection at its front, absorbs 24.0 by direct transitions. With only the radiative loss of a perfect absorber with that gap, a film's efficiency would be 7.2%. With so indirect a gap a real film also absorbs with a phonon's help, as silicon does, and could be far more efficient.", "Spin–orbit coupling, which is left out, narrows the least direct gap by 0.06 eV, and may move the onsets by as much."]}, "run_times": {"this_property": ["HSE06 single point with band energies (16 atoms, 48 k-points, bands at 5 k-points): 35 s on 16 vCPUs (AMD EPYC).", "HSE06 single point (16 atoms, 48 k-points): 21 s on 16 vCPUs (AMD EPYC).", "r²SCAN single point with independent-particle optics (16 atoms, 5×5×5 k-mesh, 156 bands, k·p interpolation between the k-points): 96 s on 4 vCPUs (AMD EPYC).", "r²SCAN single point with independent-particle optics (16 atoms, 5×5×5 k-mesh, 1 k-point for the optics, 23 empty bands): 31 s on 4 vCPUs (AMD EPYC).", "Together these used 23 vCPU-minutes."]}}